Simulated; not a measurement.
{"formula": "SnGeO3", "space_group": "R-3", "property": "band gap", "method": {"name": "HSE06, without phonons or spin–orbit coupling, but for the values that name the coupling", "program": "dft", "known_error": "In our tests on 31 oxides and halides of Zn, Cd, Ga, In, Ge, Sn or Sb, HSE06's gap was nearly always narrower than the measured one, by 0.55 eV on average."}, "notes": ["HSE06's band edges were sought on its k-mesh, at points where the ground state's bands lie at or near their edges, and where its own levels pointed to a narrower gap. So a place that symmetry doesn't fix is usually taken from those bands, and is only rough.", "The change that spin–orbit coupling makes to the gap is from HSE06 made self-consistent with it.", "Coordinates of k are in the reciprocal axes of the conventional cell."], "caution": "The crystal's structure or ground state is in some doubt; see the notes after the results.", "values": {"band_gap_eV": 2.81, "gap_type": "indirect", "valence_top_at": "Γ", "conduction_bottom_at": "near k = (0.33, 0.29, 0.33)", "least_direct_gap_eV": 3.94, "least_direct_gap_at": "near k = (0.27, 0.25, 0.75)", "band_gap_with_spin_orbit_eV": 2.8, "least_direct_gap_with_spin_orbit_eV": 3.93}, "structure": {"cell": {"a": 4.924, "c": 20.86}, "sites": [["Sn", "6c", 0, 0, 0.1055], ["Ge", "6c", 0, 0, 0.3332], ["O", "18f", 0.0005, 0.3638, 0.0499]], "relaxed_in": "r²SCAN+rVV10", "starting_structure": "a calculated one from the Open Quantum Materials Database"}, "ground_state": {"method": "r²SCAN+rVV10", "program": "dft", "energy_above_hull_meV_per_atom": 22, "band_gap_eV": 2.24, "band_gap_with_spin_orbit_eV": 2.23, "magnetic_order": "none"}, "notes_on_the_results": {"notes": ["The remaining notes are on the crystal's structure and ground state.", "Only estimates put some other structures of this formula higher, so one may still be lower. They rest partly on a stored DFT result in the DFT code's r²SCAN, shifted by a fit to the scale of the DFT code's r²SCAN+rVV10, and partly on structures that a learned potential relaxed, and DFT didn't."]}, "run_times": {"this_property": ["HSE06 single point with band energies, 2 runs (10 atoms, bands at 2 k-points): 20 s (32 k-points) and 45 s (81 k-points) on 16 vCPUs (AMD EPYC).", "HSE06+SOC single point with band energies (10 atoms, 32 k-points, bands at 2 k-points): 2.3 min on 16 vCPUs (Intel Xeon).", "Together these used 55 vCPU-minutes."]}}